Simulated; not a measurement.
{"formula": "C28H37N3O9", "space_group": "P1", "property": "band gap", "method": {"name": "HSE06, without phonons or spin–orbit coupling, but for the values that name the coupling", "program": "dft", "known_error": ""}, "notes": ["Coordinates of k are in the reciprocal axes of the conventional cell."], "structure": {"cell": {"a": 7.338, "b": 7.738, "c": 11.845, "alpha": 78.87, "beta": 74.18, "gamma": 89.33}, "sites": [["C", "1a", 0, 0, 0], ["C", "1a", 0.0033, 0.3502, 0.3271], ["C", "1a", 0.1231, 0.0067, 0.3334], ["C", "1a", 0.1399, 0.2725, 0.6866], ["C", "1a", 0.1345, 0.3065, 0.2279], ["C", "1a", 0.1737, 0.4309, 0.6057], ["C", "1a", 0.2021, 0.1357, 0.2298], ["C", "1a", 0.2304, 0.1222, 0.6559], ["C", "1a", 0.2989, 0.4392, 0.4923], ["C", "1a", 0.3549, 0.1241, 0.5437], ["C", "1a", 0.3902, 0.2859, 0.4592], ["C", "1a", 0.4219, 0.3801, 0.8478], ["C", "1a", 0.4441, 0.9546, 0.52], ["C", "1a", 0.4602, 0.9543, 0.1384], ["C", "1a", 0.4878, 0.8582, 0.0313], ["C", "1a", 0.5127, 0.3055, 0.3368], ["C", "1a", 0.5817, 0.4079, 0.7328], ["C", "1a", 0.6305, 0.878, 0.7718], ["C", "1a", 0.6641, -0.0019, 0.1431], ["C", "1a", 0.6881, 0.1698, 0.1815], ["C", "1a", 0.7046, 0.8418, 0.9795], ["C", "1a", 0.7753, 0.8493, 0.842], ["C", "1a", 0.7885, 0.0005, 0.0137], ["C", "1a", 0.8238, 0.5871, 0.4324], ["C", "1a", 0.8583, 0.5853, 0.9375], ["C", "1a", 0.9318, 0.2217, 0.4307], ["C", "1a", 0.9468, 0.5353, 0.3217], ["C", "1a", 0.9919, 0.0508, 0.4311], ["H", "1a", 0.0372, 0.8994, 0.0671], ["H", "1a", 0.0506, 0.1281, 0.0076], ["H", "1a", 0.0444, 0.2672, 0.775], ["H", "1a", 0.0768, 0.9751, 0.9121], ["H", "1a", 0.108, 0.55, 0.6292], ["H", "1a", 0.1652, 0.8715, 0.339], ["H", "1a", 0.1854, 0.4066, 0.1476], ["H", "1a", 0.2055, -0.0012, 0.7205], ["H", "1a", 0.2448, 0.701, 0.093], ["H", "1a", 0.3021, 0.4613, 0.8371], ["H", "1a", 0.3678, 0.2425, 0.8705], ["H", "1a", 0.3916, 0.2084, 0.0662], ["H", "1a", 0.3976, 0.9057, 0.4516], ["H", "1a", 0.3972, 0.8602, 0.2206], ["H", "1a", 0.4297, 0.5814, 0.3453], ["H", "1a", 0.4056, 0.8543, 0.602], ["H", "1a", 0.427, 0.6074, 0.1254], ["H", "1a", 0.4377, 0.527, 0.9682], ["H", "1a", 0.4368, 0.9452, 0.9634], ["H", "1a", 0.5332, 0.3663, 0.6624], ["H", "1a", 0.5091, 0.7845, 0.8105], ["H", "1a", 0.5982, -0.0297, 0.4871], ["H", "1a", 0.5815, 1.0122, 0.7682], ["H", "1a", 0.6301, 0.5461, 0.7031], ["H", "1a", 0.6485, 0.2812, 0.1228], ["H", "1a", 0.7022, 0.3305, 0.7463], ["H", "1a", 0.6909, 0.5081, 0.4658], ["H", "1a", 0.6964, 0.8621, 0.6803], ["H", "1a", 0.7529, 0.62, 0.1113], ["H", "1a", 0.7927, 0.7257, 0.4137], ["H", "1a", 0.7942, 0.2552, 0.9426], ["H", "1a", 0.834, 0.1928, 0.1828], ["H", "1a", 0.8343, 0.8335, 0.2156], ["H", "1a", 0.8329, 0.2536, 0.5094], ["H", "1a", 0.8951, 0.5613, 0.5035], ["H", "1a", 0.8885, 0.951, 0.8027], ["H", "1a", 0.9383, -0.0512, 0.5102], ["O", "1a", 0.0023, 0.646, 0.2284], ["O", "1a", 0.3272, 0.5962, 0.417], ["O", "1a", 0.4835, 0.414, 0.946], ["O", "1a", 0.5677, 0.1565, 0.3018], ["O", "1a", 0.5612, 0.451, 0.269], ["O", "1a", 0.6997, 0.8504, 0.225], ["O", "1a", 0.7398, 0.1445, 0.9351], ["O", "1a", 0.8623, 0.6816, 0.8291], ["O", "1a", 0.9273, 0.4406, 0.9496], ["N", "1a", 0.337, 0.1005, 0.1317], ["N", "1a", 0.3862, 0.6882, 0.0586], ["N", "1a", 0.7739, 0.6738, 0.0236]], "relaxed_in": "r²SCAN+rVV10", "starting_structure": "a measured one from the Crystallography Open Database"}, "values": {"band_gap_eV": 3.03, "gap_type": "direct", "valence_top_at": "Γ", "conduction_bottom_at": "Γ", "least_direct_gap_eV": 3.03, "band_gap_with_spin_orbit_eV": 3.03}, "ground_state": {"method": "r²SCAN+rVV10", "program": "dft", "energy_above_hull_meV_per_atom": 162, "band_gap_eV": 2.19, "magnetic_order": "none"}, "notes_on_the_results": {"notes": ["The valence bands are as high at the zone-boundary point k = (0, 0.5, 0.5), to within 0.01 eV.", "Spin–orbit coupling doesn't change the gap in r²SCAN on this structure, and so is taken not to change HSE06's.", "The remaining notes are on the crystal's structure and ground state.", "Its volume ends 7% smaller than in the measured structure from which it began. The calculation leaves out thermal and zero-point expansion."]}, "run_times": {"this_property": ["HSE06 single point with band energies (77 atoms, 18 k-points, bands at 6 k-points): 66 s on 32 vCPUs (Intel Xeon).", "r²SCAN single point, 2 runs (77 atoms): 26 s (18 k-points) and 56 s (72 k-points) on 16 vCPUs.", "r²SCAN single point with band energies, 2 runs (77 atoms, 18 k-points): 37 s (bands at 29 k-points) and 76 s (bands at 81 k-points) on 16 vCPUs (Intel Xeon).", "r²SCAN+SOC single point with band energies (77 atoms, 18 k-points, with a search for the band edges over many further k-points): 2.5 min on 16 vCPUs (Intel Xeon).", "Together these used 2.1 vCPU-hours.", "Of these, the runs added for a study of the band edges with spin–orbit coupling (methods run: r²SCAN, r²SCAN+SOC) used 91 vCPU-minutes.", "A calculation may also rest on runs that weren't added for it."]}}